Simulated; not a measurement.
{"formula": "Ba3ZrRuO7", "space_group": "I4mm", "property": "orbital make-up of the electronic states", "method": {"name": "r²SCAN, with Löwdin's projections of the states", "program": "our DFT code", "known_error": "In our tests on 61 crystals, our DFT code and VASP agreed within 0.05 eV on a centre and 1 point on a share nine times in ten, but another choice of orbitals often changes a share by 10 to 60% of itself, and typically moves a centre by 0.1 eV, or by 0.3 for an early metal's d and 0.7 for a metal's p."}, "notes": ["Our DFT code projects the states on free atoms' orbitals, made orthogonal by Löwdin's method, and our own script averages over energy, so counts and shares are approximate.", "A shell's centre is the mean energy of the middle 80% of its filled states, over all its element's atoms, and its marks are the means around their 10% and 90% points. Its count includes its share of the bonds, so a formally empty shell has one too.", "What a shell has below the lowest energy that is counted, as in the 2s bands of N, O and F, is left out, so its count can be short.", "Energies are from the Fermi level, and states are counted down to −12 eV, or −17 for Ba 5p. A shell may have gaps between its marks, so its centre is a mean and needn't be a level. Weight in a distant band can pull a mark far out, and the centre too.", "Densities of states are of both spins, and are converged to about 5%, except beside narrow peaks and in dips. Those at the Fermi level are averaged over about 0.1 eV, so beside a steep edge they take in its tail.", "The rest of the states lies in shells that aren't named, such as most elements' outer s, or in no orbital, as between the atoms. Most metals' empty p shells aren't projected on, so their neighbours' counts and shares take in part of that weight.", "The empty d shell of Ba is projected on for the shares, and not for the counts.", "The d shell of Ba is wide enough to take in part of the neighbours' states, so its weight at the Fermi level can be too high.", "These states are calculated without spin–orbit coupling, which would split Ba 5p.", "The remaining notes are on the crystal's structure and ground state.", "Without a U, r²SCAN can turn an insulating oxide or halide with moments into a metal.", "r²SCAN can give a metal moments that are too large, or that the real one lacks, and can choose the wrong order."], "caution": "The crystal's structure or ground state is in some doubt; see the notes after the results.", "values": {"filled_shells": {"Ba 5p": {"electrons_per_atom": 5.9, "centre_eV": -12.43, "lower_mark_eV": -12.8, "upper_mark_eV": -11.3}, "Zr 4d": {"electrons_per_atom": 1.8, "centre_eV": -4.6, "lower_mark_eV": -5.9, "upper_mark_eV": -3.2}, "Ru 4d": {"electrons_per_atom": 5.9, "centre_eV": -3.95, "lower_mark_eV": -6.5, "upper_mark_eV": -0.6}, "O 2p": {"electrons_per_atom": 5.0, "centre_eV": -3.62, "lower_mark_eV": -5.7, "upper_mark_eV": -2.2}}, "states_at_the_fermi_level_per_eV_per_atom": 0.14, "mean_states_per_eV_per_atom_in_ranges_from_the_fermi_level": {"−1.5 to 0 eV": 0.2, "−0.3 to 0 eV": 0.18, "0 to 0.3 eV": 0.18, "0 to 1.5 eV": 0.16}, "shares_at_the_fermi_level_percent": {"Ru 4d": 65, "O 2p": 28, "Ba 5d": 3, "Zr 4d": 1, "the rest": 4}, "states_at_the_fermi_level_per_eV_per_atom_of_its_element": {"Ba 5d": 0.019, "Zr 4d": 0.014, "Ru 4d": 1.09, "O 2p": 0.066}}, "structure": {"cell": {"a": 4.124, "c": 21.536}, "sites": [["Ba", "2a", 0, 0, 0], ["Ba", "2a", 0, 0, 0.1763], ["Ba", "2a", 0, 0, 0.369], ["Zr", "2a", 0, 0, 0.7773], ["Ru", "2a", 0, 0, 0.5845], ["O", "2a", 0, 0, 0.4925], ["O", "2a", 0, 0, 0.6775], ["O", "2a", 0, 0, 0.8748], ["O", "4b", 0, 0.5, 0.0853], ["O", "4b", 0, 0.5, 0.2765]], "relaxed_in": "r²SCAN", "starting_structure": "a calculated one, made by putting other elements into a structure from the Materials Project or the Crystallography Open Database and relaxing it with the learned potential PET-OMat"}, "ground_state": {"method": "r²SCAN", "program": "our DFT code", "energy_above_hull_meV_per_atom": 22, "magnetic_order": "antiferromagnetic", "kind_of_order_is_decided_in_this_method": false}, "notes_on_the_results": {"notes": ["Within 1.5 eV of the Fermi level the density of states, per eV and atom and averaged over about 0.1 eV, is highest (0.51) at −1.35 eV. It stays above half of that from −1.48 to −1.23 eV. Within 1.5 eV of the Fermi level it is lowest (0.049) at −0.60 eV.", "The remaining notes are on the crystal's structure and ground state.", "The magnetic order is undecided, since the lowest states are too close to rank with confidence.", "In its magnetic order, a distortion shifts atoms by up to 0.01 Å, which is averaged out in the structure that is given.", "The ground state leaves out spin–orbit coupling, which is strong on Ru, and can change or remove the moments, and with them the order and any gap."]}, "run_times": {"this_property": ["Our DFT code, r²SCAN single point with density of states, 2 runs (24 atoms, 405 k-points, 2,048-point k-mesh for the density of states, spin-polarised): 7.1 to 8.9 min each on 16 vCPUs (AMD EPYC).", "Of these, the runs added for the analysis of the shells (methods run: r²SCAN) used 2.4 vCPU-hours.", "Of these, the runs added for the analysis of the Fermi level (methods run: r²SCAN) used 1.9 vCPU-hours.", "A calculation may also rest on runs that weren't added for it."]}}